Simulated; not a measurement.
{"formula": "V4Mo2Ge3C3", "space_group": "C2/c", "property": "Bader charges", "method": {"name": "r²SCAN, with Bader's analysis of the density", "program": "our DFT code", "known_error": "In our tests on over 100 crystals, our DFT code's and VASP's mean charges of an element differed by 0.01 e in the median, and by about 0.3 e at most, in perchlorates, where our DFT code's match a calculation with all the electrons."}, "notes": ["A Bader charge is not an oxidation state: in a salt it's usually smaller, and in an alloy it also counts how the atoms share the space.", "Our own script averages the atoms' charges, and gives any maximum of the density on a bond between two like atoms of a non-metal or metalloid to those atoms.", "Electrons between the atoms, as in an electride, count as an atom's unless the density has a maximum there."], "structure": {"cell": {"a": 9.183, "b": 5.306, "c": 12.435, "beta": 104.22}, "sites": [["V", "8f", 0.1127, 0.0865, 0.0882], ["V", "8f", 0.2221, 0.0818, 0.4118], ["Mo", "8f", 0.0506, 0.4183, 0.9074], ["Ge", "4e", 0, 0.9309, 0.25], ["Ge", "8f", 0.1744, 0.4091, 0.2507], ["C", "4c", 0.25, 0.25, 0], ["C", "8f", 0.0871, 0.2388, 0.5]], "relaxed_in": "r²SCAN", "starting_structure": "a calculated one from the Open Quantum Materials Database"}, "values": {"mean_charges_e": {"V": 1.28, "Mo": 0.97, "Ge": -0.69, "C": -1.67}, "mean_basin_volumes_Å3": {"V": 8.9, "Mo": 13.1, "Ge": 17.9, "C": 10.4}}, "ground_state": {"method": "r²SCAN", "program": "our DFT code", "energy_above_hull_meV_per_atom": 64, "magnetic_order": "none"}, "run_times": {"this_property": ["Our DFT code, r²SCAN single point with Bader charges (24 atoms, 288 k-points): 37 s on 16 vCPUs (Intel Xeon)."]}}